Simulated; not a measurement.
{"formula": "Nd3Ga3Ge2O10S3", "space_group": "P-62c", "property": "relaxed structure and ground state", "method": {"name": "r²SCAN+D4", "program": "our DFT code", "in_general": "The crystal is relaxed with density functional theory in our DFT code, a plane-wave PAW code, using r²SCAN+D4, with spin. That is r²SCAN, a meta-GGA functional, with the D4 correction for dispersion forces. DFT starts from a learned potential's guess (PET-MAD or PET-OMat) where that lies near the starting structure, and from the starting structure too where the guess goes far. A few collinear magnetic orders are tried wherever a moment survives, and the relaxation keeps the starting symmetry unless such an order lowers it. All this is at 0 K, for perfectly ordered crystals, without zero-point energy, spin–orbit coupling or a Hubbard U. D4 adds an attraction between pairs of atoms, whose strength goes by their elements, their numbers of neighbours and their estimated charges, and a term for triples. For many elements the pairs' strength can change abruptly with the number of neighbours, which put steps of up to 40 meV per atom in the energies of their measured crystals as we scaled the cells. Such steps turned up with Be, Na, Mg, K, Ca, Cr, Mn, Fe, Co, Ni, Rb, Sr, Tc, Ru, Pd, In, Sn, Cs, Ba, Eu, Re, Os, Tl and Pb, though seldom with some of them. Smaller ones, of up to about 7 meV per atom, also turned up with some of the other elements, most often Mo and W.", "caveats": ["Holding 4f in the core leaves false steps in formation energy. Beyond La's own error against measurement, our sesquioxides in plain r²SCAN are bound too weakly by 0.4 eV for each Pr, 0.25 for Nd and 0.1 for Sm, and too strongly by up to 0.1 for Tb to Er and 0.2 for Tm.", "The steps are smaller in alloys. The energy above competing phases mostly cancels these steps. A frozen 4f shell overstates the lanthanides' contraction. In our r²SCAN tests against measured cells, insulators' volumes were typically 2% too large with Pr or Nd and 1 to 2% too small with Dy to Tm, against 0.5% too large with Y, La or Lu.", "The starting structure is from Yan et al., Dalton Transactions, 2025, doi:10.1039/d5dt01100k, with one misprinted coordinate corrected.", "Our PAW files hold the 4f electrons of Nd in the core, as those of a trivalent ion, so its 4f moments and levels are left out unless a method treats that shell by name."]}, "notes": ["Nd is calculated as trivalent, with its 4f electrons held in the core, so their moment and levels are left out. Its PAW file is pslibrary's, regenerated by Quantum ESPRESSO 7.5's atomic code with an added f projector that was set by agreement with VASP.", "Holding 4f in the core leaves false steps in formation energy. Beyond La's own error against measurement, our sesquioxides in plain r²SCAN are bound too weakly by 0.4 eV for each Pr, 0.25 for Nd and 0.1 for Sm, and too strongly by up to 0.1 for Tb to Er and 0.2 for Tm. Gd's and Lu's, with 4f in the valence, are 0.15 and 0.2 too weak on that scale. The steps are smaller in alloys. The energy above competing phases mostly cancels these steps. A frozen 4f shell overstates the lanthanides' contraction. In our r²SCAN tests against measured cells, insulators' volumes were typically 2% too large with Pr or Nd and 1 to 2% too small with Dy to Tm, against 0.5% too large with Y, La or Lu."], "values": {"volume_Å3_per_atom": 15.21, "density_g_per_cm3": 5.42, "formation_energy_eV_per_atom": -2.394, "band_gap_eV": 3.8, "magnetic_order_without_4f_moments": "none"}, "structure": {"cell": {"a": 10.026, "c": 7.337}, "sites": [["Nd", "6h", 0.0311, 0.3853, 0.25], ["Ga", "6g", 0.8089, 0, 0], ["Ge", "4f", "1/3", "2/3", 0.0059], ["O", "2c", "1/3", "2/3", 0.25], ["O", "6g", 0.1778, 0, 0], ["O", "12i", 0.159, 0.5027, 0.5375], ["S", "6h", 0.0198, 0.6902, 0.25]], "relaxed_in": "r²SCAN+D4", "starting_structure": "a measured one, from a paper's table", "before_relaxation": {"space_group": "P-62c", "cell": {"a": 10.068, "c": 7.38}, "sites": [["Nd", "6h", 0.0252, 0.3821, 0.25], ["Ga", "6g", 0.8088, 0, 0], ["Ge", "4f", "1/3", "2/3", 0.0101], ["O", "2c", "1/3", "2/3", 0.25], ["O", "6g", 0.1778, 0, 0], ["O", "12i", 0.1594, 0.5029, 0.5357], ["S", "6h", 0.0183, 0.6896, 0.25]]}}, "notes_on_the_results": {"notes": ["Relaxed Nd₃Ga₃Ge₂O₁₀S₃: space group P-62c, 42 atoms in the primitive cell, 15.21 Å³ per atom, 5.42 g/cm³", "Neighbours: Nd has 7 O at 2.33 to 2.93 Å and 2 S at 3.11 and 3.12 Å [1 more S at 3.86 Å]. Ga has 2 O at 1.85 Å (113° apart) and 2 S at 2.25 Å [GaO₂S₂ tetrahedron, angles 105 to 113°]. Ge has 4 O (3 at 1.73 and 1 at 1.79 Å) [GeO₄, with angles of 101 and 117°]. O1 has 2 Ge at 1.79 Å (180° apart) and 3 Nd at 2.93 Å. O2 has 2 Ga at 1.85 Å (127° apart) and 2 Nd at 2.67 Å. O3 has 1 Ge at 1.73 Å and 2 Nd at 2.33 and 2.44 Å. S has 2 Ga at 2.25 Å (109° apart) and 2 Nd at 3.11 and 3.12 Å. The shortest Ga–Ga distance is 3.32 Å, Nd–Ge 3.44 Å, Ge–Ge 3.58 Å, Nd–Ga 3.59 Å and Nd–Nd 3.71 Å.", "Formation energy: −2.394 eV per atom, from double hcp Nd (space group P6_3/mmc), α-Ga (space group Cmce), Ge (space group Fd-3m), O₂ molecules and orthorhombic S₈ (space group Fddd).", "Magnetism: no moments survive from a start with parallel spins. Nd's 4f moment is left out, since its 4f electrons are held in the core.", "Band gap (r²SCAN+D4): 3.80 eV. Whether it is direct is left open, since the calculated cell is nearly 2 copies of a smaller one, whose bands it folds together."]}, "run_times": {"this_calculation": ["The learned potential PET-OMat, first guess at the structure, which DFT may not use (42 atoms): 10 s on 4 vCPUs (Intel Xeon).", "Our DFT code, r²SCAN+D4 single point, 2 runs (42 atoms): 62 s (80 k-points) and 73 s (36 k-points, spin-polarised) on 16 vCPUs.", "Our DFT code, r²SCAN+D4 relaxation (42 atoms, 36 k-points, 7 steps): 31 s on 16 vCPUs (AMD EPYC).", "Our DFT code, r²SCAN+D4 single point with band energies, 2 runs (42 atoms, 3×3×3 k-mesh): 47 s (bands at 12 k-points) and 72 s (bands at 24 k-points) on 16 vCPUs.", "Together these used 77 vCPU-minutes."]}}